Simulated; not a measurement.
{"formula": "CoAuSn2", "space_group": "P-3m1", "property": "magnetic ground state among collinear orders", "method": {"name": "r²SCAN", "program": "dft", "known_error": "On metals of V to Ni other than oxides and halides in our tests, it told rightly whether a magnet has a net moment or is an antiferromagnet in 82 of 96, made strong magnets' net moments 14% too large on average, and gave moments to 13 of 22 that have no magnetic order. Its competing phases and elements may have used any of our builds. Put on one zero, their energies agreed within 0.13 meV per atom in nine of ten, but about one magnetic run in fifty ended in another state."}, "notes": ["The moments are spins alone, and a site's is that within a sphere whose radius is about 0.4 of its atom's shortest bond.", "The values with spin–orbit coupling rest on a further run, with no atom moved and the spins started along c. All the others leave it out.", "r²SCAN puts the magnetic metals Cr, Fe and Co too low in energy beside many of their compounds, so one that has been made can seem unstable, most of all where that element is among its competing phases. r²SCAN puts grey tin, the reference for Sn, about 0.1 eV per atom too far below white tin, the metal (against the real difference in Mehl et al., arXiv:2010.07168). So a metal's formation energy can be about 0.1 eV too high for each Sn atom, as our fit to measured intermetallics also finds, with a wide scatter. That changes its energy above the hull only where elemental Sn is a competing phase.", "Plain r²SCAN's moments in the antiferromagnetic metals that we tested were about right where the measured ones are large, but 1 to 2 μB too high where those are about 2 μB or less. Plain r²SCAN also gives moments, small or large, to many metals that have no magnetic order."], "caution": "Some of these results are doubtful; see the notes after them.", "structure": {"cell": {"a": 4.088, "c": 5.353}, "sites": [["Co", "1a", 0, 0, 0], ["Au", "1b", 0, 0, 0.5], ["Sn", "2d", "1/3", "2/3", 0.2073]], "relaxed_in": "r²SCAN", "starting_structure": "a calculated one, made by putting other elements into a structure from the Materials Project or the Crystallography Open Database and relaxing it with the learned potential PET-OMat"}, "values": {"magnetic_order": "antiferromagnetic", "kind_of_order_is_decided_in_this_method": true, "net_moment_μB_per_formula_unit": 0.0, "site_moments_μB": {"Co": [0.72, -0.72]}, "with_spin_orbit": {"sizes_of_spin_moments_μB": {"Co": 0.66}}, "without_it_on_the_same_k_points": {"sizes_of_spin_moments_μB": {"Co": 0.68}}, "list_of_orders": [{"order": "the ground state's order (spins opposed in 2/3 of the Co–Co pairs at 4.09 Å and none at 5.31 Å)", "energy_meV_per_magnetic_atom": -2.8}, {"order": "spins opposed in 2/3 of the Co–Co pairs at 4.09 Å and all at 5.31 Å (0.5 μB on Co)", "energy_meV_per_magnetic_atom": -2.5}, {"order": "spins opposed in 2/3 of the Co–Co pairs at 4.09 Å and half at 5.31 Å (0.4 μB on Co)", "energy_meV_per_magnetic_atom": 0.0}, {"order": "no moments", "energy_meV_per_magnetic_atom": 0}]}, "ground_state": {"method": "r²SCAN", "program": "dft", "energy_above_hull_meV_per_atom": 39}, "notes_on_the_results": {"notes": ["By their coarse meshes of k-points, the list's energies can be several meV off.", "Spins are opposed in 2/3 of the Co–Co pairs at 4.09 Å and in none at 5.35 Å. The spins form alternating (100) layers, 3.5 Å apart. Only some starts reach its moments, and DFT often gives such a metal moments that the real one lacks, so this one's may not be real.", "This is the lowest state found from eight collinear starts. The list's distances and energies, per Co, are from rougher runs with fewer k-points, on the structure relaxed from parallel spins. With the two compared states relaxed and with the full k-points, this state lies 5.5 meV per Co below the state without moments.", "In its magnetic order, a distortion strains the crystal by up to 0.4%, which is averaged out in the structure that is given."]}}